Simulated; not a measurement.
{"series": "Binding of C₆H₄O₂²⁻, to give Ni(II) with n × catecholate, at a net charge of +2 − 2n", "what_changes": "the number of ligands, n", "about": "These values are gathered from the members' own records, and the series may have further members that aren't given here. A pair of members is compared in the methods that have both. The methods disagree on it if two put it in opposite orders, each by more than any stated margin, and it's otherwise too close to tell if one is within that margin. Signs are counted likewise. A percentage is null where the mean size is within the margin. Agreement between methods doesn't show that they're right.", "quantities": [{"quantity": "log₁₀ K of binding, with 12 outer waters", "methods_and_checks": ["Single points in def2-TZVPD and SMD water, with any CCSD(T) in a local approximation (DLPNO) and near its basis limit, on B3LYP-D4's structures and vibrations of the lowest forms that a learned potential proposed, at 25 °C. Any CCSD(T) has ωB97M-V's outer waters. All methods share their arrangements, which scatter by about 6 kJ/mol a solute, so small differences between members may be chance. Against 553 binding constants that were measured, or follow from measured constants, ωB97M-V's values with 12 outer waters were 2.5 powers of ten off on average (50% of their mean size), with a mean error of +1.8. The other methods' average misses were: PBE0-D3(BJ) 3.3, r²SCAN-D4 2.9, CCSD(T) 2.5 (on 131). Between like-charged cases that differ only in the ion or the ligand, the 2741 changes were off by 67% of their measured mean size, and 92% of the 1754 of a power of ten or more had the right sign. Within one oxidation state, the 2708 changes were off by 67% of their measured mean size, and 92% of the 1736 of a power of ten or more had the right sign. The check of ωB97M-V, whose marks were 2 powers of ten, 50% and 85%, was missed."], "members": [{"member": "n = 1", "note": "[Ni(H₂O)₆]²⁺ + C₆H₄O₂²⁻ ⇌ [Ni(C₆H₄O₂)(H₂O)₄] + 2 H₂O. Its record lists a doubt.", "ωB97M-V": 15.8, "PBE0-D3(BJ)": 16.2, "r²SCAN-D4": 15.2}, {"member": "n = 2", "note": "[Ni(C₆H₄O₂)(H₂O)₄] + C₆H₄O₂²⁻ ⇌ [Ni(C₆H₄O₂)₂(H₂O)₂]²⁻ + 2 H₂O. Its record lists a doubt.", "ωB97M-V": 9.1, "PBE0-D3(BJ)": 8.0, "r²SCAN-D4": 7.4}], "agreement": {"margin": 0.5, "all methods": {"on_each_member's_sign": {"agree": 2, "disagree": 0}, "on_each_pair's_order": {"agree": 1, "disagree": 0}}, "PBE0-D3(BJ) against ωB97M-V": {"on_each_member's_sign": {"agree": 2, "disagree": 0}, "on_each_pair's_order": {"agree": 1, "disagree": 0}, "mean_difference": -0.35, "mean_absolute_difference_as_percent_of_the_mean_size": 6.0, "mean_absolute_difference_in_changes_between_members_as_percent_of_their_mean_size": 22.4}, "r²SCAN-D4 against ωB97M-V": {"on_each_member's_sign": {"agree": 2, "disagree": 0}, "on_each_pair's_order": {"agree": 1, "disagree": 0}, "mean_difference": -1.15, "mean_absolute_difference_as_percent_of_the_mean_size": 9.2, "mean_absolute_difference_in_changes_between_members_as_percent_of_their_mean_size": 16.4}}}, {"quantity": "log₁₀ K of binding, with no outer waters", "methods_and_checks": ["Single points in def2-TZVPD and SMD water, with any CCSD(T) in a local approximation (DLPNO) and near its basis limit, on B3LYP-D4's structures and vibrations of the lowest forms that a learned potential proposed, at 25 °C. Each species' form was chosen by ωB97M-V, allowing for outer waters, and so needn't be its lowest without them, or in another method. Against 553 binding constants that were measured, or follow from measured constants, ωB97M-V's values with no outer waters were 9.3 powers of ten off on average (185% of their mean size), with a mean error of +9.3. The other methods' average misses were: PBE0-D3(BJ) 10.0, r²SCAN-D4 10.1, LC-ωPBE-D3(BJ) 10.4, CCSD(T) 9.1 (on 188). Between like-charged cases that differ only in the ion or the ligand, the 2741 changes were off by 121% of their measured mean size, and 93% of the 1754 of a power of ten or more had the right sign. Within one oxidation state, the 2708 changes were off by 120% of their measured mean size, and 93% of the 1736 of a power of ten or more had the right sign. The check of ωB97M-V, whose marks were 2 powers of ten, 50% and 85%, was missed."], "members": [{"member": "n = 1", "note": "[Ni(H₂O)₆]²⁺ + C₆H₄O₂²⁻ ⇌ [Ni(C₆H₄O₂)(H₂O)₄] + 2 H₂O. Its record lists a doubt.", "ωB97M-V": 25.6, "PBE0-D3(BJ)": 25.5, "r²SCAN-D4": 26.1, "LC-ωPBE-D3(BJ)": 26.7}, {"member": "n = 2", "note": "[Ni(C₆H₄O₂)(H₂O)₄] + C₆H₄O₂²⁻ ⇌ [Ni(C₆H₄O₂)₂(H₂O)₂]²⁻ + 2 H₂O. Its record lists a doubt.", "ωB97M-V": 15.9, "PBE0-D3(BJ)": 15.8, "r²SCAN-D4": 16.1, "LC-ωPBE-D3(BJ)": 16.6}], "agreement": {"margin": 0.5, "all methods": {"on_each_member's_sign": {"agree": 2, "disagree": 0}, "on_each_pair's_order": {"agree": 1, "disagree": 0}}, "PBE0-D3(BJ) against ωB97M-V": {"on_each_member's_sign": {"agree": 2, "disagree": 0}, "on_each_pair's_order": {"agree": 1, "disagree": 0}, "mean_difference": -0.1, "mean_absolute_difference_as_percent_of_the_mean_size": 0.5, "mean_absolute_difference_in_changes_between_members_as_percent_of_their_mean_size": 0.0}, "r²SCAN-D4 against ωB97M-V": {"on_each_member's_sign": {"agree": 2, "disagree": 0}, "on_each_pair's_order": {"agree": 1, "disagree": 0}, "mean_difference": 0.35, "mean_absolute_difference_as_percent_of_the_mean_size": 1.7, "mean_absolute_difference_in_changes_between_members_as_percent_of_their_mean_size": 3.1}, "LC-ωPBE-D3(BJ) against ωB97M-V": {"on_each_member's_sign": {"agree": 2, "disagree": 0}, "on_each_pair's_order": {"agree": 1, "disagree": 0}, "mean_difference": 0.9, "mean_absolute_difference_as_percent_of_the_mean_size": 4.3, "mean_absolute_difference_in_changes_between_members_as_percent_of_their_mean_size": 4.1}}}, {"quantity": "the product's shortest bond from the centre to that ligand, in Å", "methods_and_checks": ["B3LYP-D4 in C-PCM water, with no outer waters. Each species' form was chosen by ωB97M-V, allowing for outer waters, and so needn't be its lowest without them, or in another method."], "members": [{"member": "n = 1", "note": "In [Ni(C₆H₄O₂)(H₂O)₄].", "B3LYP-D4": 1.998}, {"member": "n = 2", "note": "In [Ni(C₆H₄O₂)₂(H₂O)₂]²⁻.", "B3LYP-D4": 2.021}]}]}